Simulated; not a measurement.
{"formula": "Nb5WMo4", "space_group": "P4/mmm", "property": "optical response and colour of a metal", "method": {"name": "r²SCAN", "program": "dft", "known_error": "In our tests on 21 metals, its reflectance near 633 nm missed the measured one by 4 percentage points in the median, but by 19 to 28 in copper, TiN and AuAl₂, and in an earlier test by 38 in VN."}, "notes": ["The spectrum is that of independent particles, without local fields or spin–orbit coupling. The free electrons' damping isn't calculated, but taken as 0.1 eV. The transitions between bands are smeared by 0.1 eV, and their lifetimes, which would smooth peaks and dips, are left out.", "A reflectance is a flat surface's at normal incidence, and the colour is that of its mirror reflection in daylight. They and ε are means over polarisations. The film is free-standing and has that mean ε, and the sunlight is AM1.5G. The sphere is far smaller than the wavelength, and a value for a range is a mean over photon energy.", "The lowest plasmon is taken as the first energy at which ε₁ rises through zero with an ε₂ under 2, or under 5 if that zero is sharp. The strongest peak of energy loss can lie far higher. Over 8 eV ε₁ often grazes zero, so the plasmon can be many eV wide, and another zero could have counted. Its energy hasn't been tested against measurement."], "values": {"unscreened_plasma_energy_of_free_electrons_eV": 7.96, "least_unscreened_plasma_energy_over_polarisations_eV": 7.59, "polarisation_of_plasmon_and_onset": "none, as they are those of the mean ε", "lowest_plasmon_eV": 11.43, "interband_onset_eV": null, "reflectance_percent": {"450 nm": 57, "550 nm": 53, "633 nm": 57, "650 nm": 59}, "permittivity_at_633_nm": {"ε1": -3.8, "ε2": 19}, "interband_ε2": {"0.5 eV": 51, "0.75 eV": 32, "1 eV": 27, "1.25 eV": 28, "1.5 eV": 29, "2 eV": 19, "3 eV": 21, "5 eV": 21}, "plasmonic_quality_−ε1/ε2_at_633_nm": 0.2, "colour_CIELAB": {"L*": 79, "a*": 3, "b*": -2, "C*": 3}, "sunlight_absorbed_by_an_opaque_piece_percent": 32, "daylight_through_a_10_nm_film_percent": 21, "width_of_hyperbolic_range_eV": 0.0, "absorption_of_a_small_sphere_in_water_um2_per_um3": {"400 to 700 nm": 12, "700 to 1350 nm": 3.8}, "mean_interband_ε2_from_800_to_2500_nm": 31}, "structure": {"cell": {"a": 3.219, "c": 16.101}, "sites": [["Nb", "1a", 0, 0, 0], ["Nb", "2g", 0, 0, 0.1997], ["Nb", "2g", 0, 0, 0.3994], ["W", "1d", 0.5, 0.5, 0.5], ["Mo", "2h", 0.5, 0.5, 0.1], ["Mo", "2h", 0.5, 0.5, 0.2998]], "relaxed_in": "r²SCAN", "starting_structure": "a calculated one from the Alexandria database"}, "ground_state": {"method": "r²SCAN", "program": "dft", "energy_above_hull_meV_per_atom": 9, "magnetic_order": "none"}, "notes_on_the_results": {"notes": ["The free electrons' plasma energy is 7.96 eV (8.1 across c and 7.6 along c). The mean ε₁ first rises through zero at 2.15 eV, but with an ε₂ of 20 that is too damped to count as a plasmon. The lowest zero that is sharp, or has little loss, is the plasmon at 11.43 eV.", "Up to 8 eV, the mean ε₂ of the transitions between bands has local peaks of 24 at 2.6 eV and 23 at 4.1 eV. It is already over 1 at 0.3 eV, the lowest energy that is looked at, so no onset is given. A clear window, in which it stays under 1 just above the plasmon, is looked for only where the plasmon lies under 5 eV.", "The absorption of a small sphere of it in water has no strong, clear peak between 0.5 and 5 eV, but rises to 25 μm² per μm³ by 5 eV. The sphere's plasmon needs ε₁ near −3.5 and a small ε₂."]}, "run_times": {"this_property": ["r²SCAN single point with independent-particle optics (10 atoms, 392 k-points, 170 bands, k·p interpolation between the k-points): 3.4 min on 4 vCPUs (AMD EPYC)."]}}